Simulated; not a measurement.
{"formula": "NaTl2ScCl6", "space_group": "P2_1/c", "property": "electric field gradients and quadrupole couplings", "method": {"name": "r²SCAN+rVV10", "program": "dft", "known_error": "In our tests on 74 crystals, 83 quadrupole couplings of various elements lay typically 10% from the measured ones, and within 25% four times in five, though small ones can be far off."}, "notes": ["The gradients are for atoms at rest. Vzz is the tensor's principal value of largest size. A coupling is the size of eQVzz/h, for the isotope's tabulated quadrupole moment Q (Stone, IAEA, INDC(NDS)-0833, 2021). A site's number counts its element's sites in the structure's order.", "Spin–orbit coupling is left out, which can move the gradients at and beside Tl. In our tests it moved some heavy elements' by next to nothing, and Bi's in Bi₂Se₃ by over half.", "We haven't compared a gradient at Tl with measurement, so the known error doesn't cover it.", "The remaining notes are on the crystal's structure and ground state.", "The gap of a halide in r²SCAN+rVV10 is typically 25 to 35% too narrow, by our tests."], "caution": "Some of these results are doubtful; see the notes after them.", "values": {"sites": {"Na": {"Vzz_1e21_V_per_m2": -0.075, "asymmetry": 0.45, "isotope": "23Na", "quadrupole_coupling_size_MHz": 0.19, "highest_NQR_line_MHz": 0.098}, "Tl": {"Vzz_1e21_V_per_m2": -3.55, "asymmetry": 1.0}, "Sc": {"Vzz_1e21_V_per_m2": -0.127, "asymmetry": 0.9, "isotope": "45Sc", "quadrupole_coupling_size_MHz": 0.676, "highest_NQR_line_MHz": 0.132}, "Cl1": {"Vzz_1e21_V_per_m2": 4.19, "asymmetry": 0.19, "Vzz_axis": "towards a neighbouring Sc", "isotope": "35Cl", "quadrupole_coupling_size_MHz": 8.29, "highest_NQR_line_MHz": 4.17}, "Cl2": {"Vzz_1e21_V_per_m2": 4.56, "asymmetry": 0.24, "Vzz_axis": "towards a neighbouring Sc", "isotope": "35Cl", "quadrupole_coupling_size_MHz": 9.01, "highest_NQR_line_MHz": 4.55}, "Cl3": {"Vzz_1e21_V_per_m2": 4.2, "asymmetry": 0.34, "Vzz_axis": "towards a neighbouring Sc", "isotope": "35Cl", "quadrupole_coupling_size_MHz": 8.3, "highest_NQR_line_MHz": 4.23}}}, "structure": {"cell": {"a": 7.104, "b": 7.254, "c": 12.409, "beta": 124.57}, "sites": [["Na", "2a", 0, 0, 0], ["Tl", "4e", 0.2372, 0.0523, 0.7495], ["Sc", "2d", 0.5, 0, 0.5], ["Cl", "4e", 0.1831, 0.194, 0.467], ["Cl", "4e", 0.277, 0.7174, 0.4691], ["Cl", "4e", 0.3266, 0.0065, 0.2611]], "relaxed_in": "r²SCAN+rVV10", "starting_structure": "a calculated one from the Alexandria database"}, "ground_state": {"method": "r²SCAN+rVV10", "program": "dft", "energy_above_hull_meV_per_atom": 0, "magnetic_order": "none"}, "notes_on_the_results": {"notes": ["By Löwdin's projections, Cl1's p orbital along the axis of Vzz holds 1.80 electrons, and the two across it 1.86 each on average; Cl2's p orbital along the axis of Vzz holds 1.80 electrons, and the two across it 1.86 each on average; Cl3's p orbital along the axis of Vzz holds 1.80 electrons, and the two across it 1.86 each on average. These counts move charge from anions to cations, so they compare only between sites with like neighbours, and to about 0.03 electron. In our tests an imbalance of under 0.2 electron followed the gradient poorly.", "Where the asymmetry is near 1, Vzz's sign and axis say little."]}, "run_times": {"this_property": ["r²SCAN+rVV10 single point with electric field gradients (20 atoms, 72 k-points): 16 s on 16 vCPUs (Intel Xeon).", "r²SCAN+rVV10 single point (20 atoms, 72 k-points): 20 s on 16 vCPUs (Intel Xeon).", "Together these used 9.6 vCPU-minutes."]}}